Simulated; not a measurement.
{"subject": "a clean grain boundary", "material": "Mo (bcc)", "boundary": "Σ57 (445)[1-10] symmetric tilt boundary", "method": "Plane-wave PAW DFT in our DFT code, at 0 K, without vibrations or spin–orbit coupling. The cell is a periodic bicrystal of 130 atoms, with two equivalent boundaries about 14 Å apart. r²SCAN relaxed its atoms (to 0.01 eV/Å, from a shaken start in place of the program's test for saddles) and its third vector, with the other two held at r²SCAN's bulk lattice. The boundary's energy is the bicrystal's excess over the perfect crystal, on the same k-points in the plane. The work of separation is the energy to part one boundary into two faces in the same repeat, so it has no plastic work and no larger reconstruction. The faces are as the cut leaves them, and may keep part of the boundary. r²SCAN relaxed the faces on a coarser mesh, and their energy is on the bicrystal's. The values in PBEsol and RPBE are single points on r²SCAN's structures, scaled evenly to each method's own bulk volume. The bicrystal's mesh has 48 k-points, a Gaussian smearing of 0.15 eV is extrapolated to none, and the smooth cutoff's middle is 450 eV in r²SCAN, 450 eV in PBEsol and 450 eV in RPBE. The search for lower electronic states was on for these energies.", "search": "Potentials only proposed the structures. 2,784 trials, many with annealing, varied the grains' slide and the boundary's number of atoms, in one coincidence cell alone. Most ran on the learned potential NEP89, and the learned potential PET-MAD ranked the best. The first two searches, which were independent, ended on the same energy. r²SCAN relaxed 3 candidates, and this is the lowest that ended soundly, or the simplest within 0.003 J/m² plus 0.7% of it. The cut is the weakest that the potential found among 105 flat and wavy ones, with the two weakest compared in r²SCAN.", "lab_check": "This sort missed its lab check, of clean boundaries in metals. The median of three of our higher-energy boundaries stood for a polycrystal. The energies were measured hot, and ours are at 0 K. Works of separation are unchecked.", "our_tests": "These are of samples from all our crystals. Of 62 boundaries searched again, about three times as long and from other seeds, 4 fell by 3 to 5% in energy and no other by over 1%. In 30, grains 1.7 times as thick changed the energy by 1.3% on average (at most 6.5%), and the excess volume by 0.03 Å (10% of its mean). Relaxing 13 again, with no symmetry and the program's own tolerances and test for saddles, left 12 within 0.5%, while one grain of the other transformed. On six, VASP's r²SCAN was within 3% of our DFT code's in the work of separation, and in the energy within 4%, or 0.003 J/m² for a twin of 0.02.", "geometry": {"relation": "The upper grain is the lower one turned by 180° about the boundary's normal.", "disorientation_deg": 61.1, "lower_grain's_directions": {"x": "[1-10]", "y": "[55-8]"}, "r²SCAN_lattice_constants_A": [3.151, 3.151, 3.151], "in_series": ["symmetric tilt about [1-10], at 97.0° (the tilt angle, which is 0° on (001))"]}, "boundary_energy_J_m2": {"r²SCAN": 2.103, "PBEsol": 2.05, "RPBE": 1.876}, "work_of_separation_J_m2": {"r²SCAN": 4.4, "PBEsol": 4.72, "RPBE": 3.8}, "agreement": "The methods agree on the sign of the boundary's energy, and span 11% of r²SCAN's value. The methods agree on the sign of the work of separation, and span 21% of r²SCAN's value.", "r²SCAN_form": {"about": "A bond joins atoms within 3.8 Å. An atom is disturbed if its nearest shells, of twelve or more atoms, lie, as a root mean square, over a tenth of the shortest bond from their places in either grain. A hole's radius is the distance from its middle to the nearest nucleus. Counts are for one boundary.", "excess_volume_A3_per_A2": 0.23, "repeat_in_coincidence_cells": 1, "repeat's_area_A2": 75.0, "the_boundary's_plane_is": "no mirror or glide plane", "disturbed_atoms_per_nm2": 30.7, "net_bonds_missing_per_nm2": 14.7, "bonds_cut_in_separation_per_nm2": 56.0, "shortest_distances_A": {"bicrystal": {"Mo–Mo": 2.39}, "bulk": {"Mo–Mo": 2.73}}, "roomiest_hole's_radius_A": {"bicrystal": 2.15, "bulk": 1.76}}, "r²SCAN_sites": {"about": "The 12 most disturbed of the boundary's unlike sites, and then the bulk's.", "columns": ["element", "height_over_the_boundary_A", "in_each_repeat", "bonds", "shortest_bond_A", "mean_bond_A", "voronoi_volume_A3", "bader_charge_e"], "rows": [["Mo", -0.01, 1, 11, 2.43, 2.79, 15.3, -0.2], ["Mo", 1.33, 1, 11, 2.39, 2.78, 15.1, -0.21], ["Mo", 1.39, 1, 11, 2.47, 2.78, 15.3, -0.25], ["Mo", 0.16, 1, 13, 2.62, 2.91, 16.6, 0.01], ["Mo", -0.99, 1, 12, 2.39, 2.83, 15.0, -0.18], ["Mo", -1.04, 1, 12, 2.47, 2.84, 15.1, -0.18], ["Mo", -2.35, 1, 12, 2.43, 2.83, 15.1, -0.16], ["Mo", 0.22, 1, 15, 2.64, 3.04, 17.8, 0.12], ["Mo", 1.54, 1, 14, 2.65, 2.95, 16.7, 0.03], ["Mo", 0.01, 1, 14, 2.62, 3.04, 18.4, 0.11], ["Mo", -1.15, 1, 13, 2.64, 2.93, 16.7, 0.0], ["Mo", 0.67, 1, 14, 2.62, 3.02, 17.2, 0.06], ["Mo", "bulk", null, 14, 2.73, 2.91, 15.6, 0.0]]}, "r²SCAN_other_forms": [{"repeat_in_coincidence_cells": 1, "boundary_energy_J_m2": 2.162, "excess_volume_A3_per_A2": 0.22}, {"repeat_in_coincidence_cells": 1, "boundary_energy_J_m2": 2.191, "excess_volume_A3_per_A2": 0.27}], "r²SCAN_structure": {"about": "The relaxed bicrystal, in Cartesian Å. One boundary lies at z = 13.80, and the other at about 0.", "cell": [[4.456, 0.0, 0.0], [-2.228, 16.821, 0.0], [0.0, 0.0, 27.591]], "atoms": ["Mo -1.11 9.09 0.01", "Mo 1.11 12.78 0.16", "Mo 3.34 6.48 0.20", "Mo 1.11 2.48 0.22", "Mo 1.11 15.35 0.67", "Mo 1.11 4.88 1.33", "Mo -1.11 11.42 1.39", "Mo 3.34 1.15 1.51", "Mo 1.11 7.57 1.54", "Mo -1.11 14.10 1.70", "Mo 3.34 3.72 2.09", "Mo 1.11 10.17 2.12", "Mo -1.11 16.76 2.51", "Mo 3.34 6.38 2.81", "Mo 1.11 12.93 2.84", "Mo 1.11 2.55 3.16", "Mo -1.11 9.00 3.19", "Mo 1.11 15.54 3.47", "Mo 1.11 5.22 3.83", "Mo -1.11 11.71 3.89", "Mo 3.34 1.39 4.17", "Mo 1.11 7.89 4.32", "Mo -1.11 14.37 4.51", "Mo 3.34 4.02 4.82", "Mo 1.11 10.51 4.90", "Mo 1.11 0.19 5.19", "Mo 3.34 6.70 5.42", "Mo 1.11 13.18 5.54", "Mo 1.11 2.85 5.86", "Mo -1.11 9.35 5.96", "Mo 1.11 15.84 6.21", "Mo 1.11 5.51 6.48", "Mo -1.11 11.99 6.59", "Mo 3.34 1.67 6.89", "Mo 1.11 8.17 7.05", "Mo -1.11 14.64 7.24", "Mo 3.34 4.33 7.52", "Mo 1.11 10.82 7.64", "Mo 1.11 0.50 7.91", "Mo 3.34 7.00 8.12", "Mo 1.11 13.46 8.26", "Mo 1.11 3.15 8.58", "Mo -1.11 9.64 8.70", "Mo 1.11 16.12 8.89", "Mo 1.11 5.81 9.19", "Mo -1.11 12.30 9.32", "Mo 3.34 1.97 9.62", "Mo 1.11 8.47 9.76", "Mo -1.11 14.94 9.93", "Mo 3.34 4.64 10.20", "Mo 1.11 11.11 10.32", "Mo 1.11 0.82 10.66", "Mo 3.34 7.32 10.84", "Mo 1.11 13.75 11.01", "Mo 1.11 3.43 11.30", "Mo -1.11 9.91 11.39", "Mo 1.11 16.36 11.44", "Mo 1.11 6.18 11.89", "Mo -1.11 12.71 12.12", "Mo 3.34 2.39 12.43", "Mo 1.11 8.70 12.54", "Mo -1.11 15.30 12.65", "Mo 3.34 4.98 12.76", "Mo 1.11 11.35 12.81", "Mo 3.34 0.17 13.79", "Mo 3.34 7.73 13.80", "Mo 1.11 4.04 13.96", "Mo -1.11 10.34 13.99", "Mo 1.11 14.34 14.02", "Mo 1.11 1.47 14.47", "Mo 1.11 11.95 15.13", "Mo 3.34 5.40 15.19", "Mo -1.11 15.67 15.31", "Mo 1.11 9.25 15.34", "Mo 3.34 2.72 15.49", "Mo -1.11 13.10 15.88", "Mo 1.11 6.65 15.92", "Mo 3.34 0.06 16.30", "Mo -1.11 10.44 16.60", "Mo 1.11 3.89 16.63", "Mo 1.11 14.28 16.96", "Mo 3.34 7.82 16.99", "Mo 1.11 1.28 17.26", "Mo 1.11 11.60 17.63", "Mo 3.34 5.11 17.69", "Mo -1.11 15.43 17.97", "Mo 1.11 8.93 18.12", "Mo 3.34 2.45 18.30", "Mo -1.11 12.80 18.62", "Mo 1.11 6.31 18.69", "Mo 1.11 16.64 18.99", "Mo -1.11 10.12 19.22", "Mo 1.11 3.64 19.34", "Mo 1.11 13.97 19.65", "Mo 3.34 7.47 19.76", "Mo 1.11 0.98 20.00", "Mo 1.11 11.31 20.28", "Mo 3.34 4.83 20.39", "Mo -1.11 15.15 20.68", "Mo 1.11 8.65 20.85", "Mo 3.34 2.18 21.03", "Mo -1.11 12.49 21.32", "Mo 1.11 6.00 21.43", "Mo 1.11 16.32 21.71", "Mo -1.11 9.82 21.91", "Mo 1.11 3.36 22.06", "Mo 1.11 13.67 22.37", "Mo 3.34 7.18 22.50", "Mo 1.11 0.70 22.69", "Mo 1.11 11.01 22.99", "Mo 3.34 4.52 23.12", "Mo -1.11 14.85 23.41", "Mo 1.11 8.35 23.56", "Mo 3.34 1.88 23.73", "Mo -1.11 12.18 24.00", "Mo 1.11 5.71 24.11", "Mo 1.11 16.00 24.45", "Mo -1.11 9.50 24.63", "Mo 1.11 3.07 24.81", "Mo 1.11 13.39 25.10", "Mo 3.34 6.91 25.18", "Mo 1.11 0.47 25.24", "Mo 1.11 10.64 25.68", "Mo 3.34 4.12 25.91", "Mo -1.11 14.43 26.23", "Mo 1.11 8.12 26.34", "Mo 3.34 1.52 26.45", "Mo -1.11 11.84 26.55", "Mo 1.11 5.47 26.60", "Mo -1.11 16.65 27.58"]}, "run_times": ["search for the boundary's low forms, on the learned potential NEP89 (in LAMMPS) and the learned potential PET-MAD, 2 runs: 627 to 968 s each on 16 vCPUs (AMD EPYC).", "r²SCAN relaxation of the bulk, in our DFT code (1 atoms): 12 s on 16 vCPUs (AMD EPYC).", "r²SCAN relaxation of one form of the boundary, with single points of it and of the perfect crystal, in our DFT code, 3 runs (130 to 134 atoms): 531 to 564 s each on 32 vCPUs (AMD EPYC).", "r²SCAN single points of the bicrystal and the perfect crystal, in our DFT code, 3 runs (130 to 134 atoms): 1,258 to 2,420 s each on 32 vCPUs (AMD EPYC).", "search for the weakest cut, on the learned potential PET-MAD (130 atoms): 104 s on 16 vCPUs (AMD EPYC).", "r²SCAN relaxation and single point of the cleaved cell, in our DFT code, 2 runs (130 atoms): 1,893 to 3,316 s each on 32 vCPUs (AMD EPYC, Intel Xeon).", "PBEsol relaxation of the bulk, in our DFT code (1 atoms): 13 s on 16 vCPUs (AMD EPYC).", "PBEsol single points of the bicrystal and the perfect crystal, in our DFT code (130 atoms): 749 s on 32 vCPUs (AMD EPYC).", "PBEsol single point of the cleaved cell, in our DFT code (130 atoms): 562 s on 32 vCPUs (AMD EPYC).", "RPBE relaxation of the bulk, in our DFT code (1 atoms): 13 s on 16 vCPUs (AMD EPYC).", "RPBE single points of the bicrystal and the perfect crystal, in our DFT code (130 atoms): 795 s on 32 vCPUs (Intel Xeon).", "RPBE single point of the cleaved cell, in our DFT code (130 atoms): 750 s on 32 vCPUs (AMD EPYC)."]}